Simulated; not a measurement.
{"series": "Capture at the levels of F_O in wurtzite BeO", "what_changes": "the charge", "about": "These values are gathered from the members' own records, and the series may have further members that aren't given here. A pair of members is compared in the methods that have both. The methods disagree on it if two put it in opposite orders, each by more than any stated margin, and it's otherwise too close to tell if one is within that margin. Signs are counted likewise. A percentage is null where the mean size is within the margin. Agreement between methods doesn't show that they're right.", "quantities": [{"quantity": "the level above the valence band, in eV", "methods_and_checks": ["DFT, in supercells of 120 to 224 sites, with the screened hybrid HSE06, r²SCAN with 1/ε∞ of exact exchange (DD-r²SCAN), the middle-range hybrid HISS and plain r²SCAN. Each has its own band edges and its own curves, along the line between the two charges' minima. A small v is a vacancy. HSE06's levels passed their lab check, missing 55 measured ones, mostly in Si, Ge and GaN, by 0.13 eV on average (10% of the gap), while HISS's and r²SCAN's failed it. HSE06's differences within a host missed by 0.14 eV, nearly their own mean size, its only three in oxides were about 0.4 eV too shallow, and no gate oxide or silicon nitride was checked."], "members": [{"member": "(+1/0)", "note": "0 is never the stable charge. Its own record has further notes.", "HSE06": 8.21, "DD-r²SCAN": 9.49, "HISS": 9.06, "r²SCAN": 7.43}, {"member": "(0/-1)", "note": "0 is never the stable charge.", "HSE06": 7.35, "r²SCAN": 6.7}, {"member": "(-1/-2)", "note": "-2 is never the stable charge. It's outside the gap in r²SCAN.", "HSE06": 9.39, "DD-r²SCAN": 10.65, "HISS": 10.18, "r²SCAN": 8.58}], "agreement": {"margin": 0.03, "all methods": {"on_each_member's_sign": {"agree": 3, "disagree": 0}, "on_each_pair's_order": {"agree": 3, "disagree": 0}}, "r²SCAN against HSE06": {"on_each_member's_sign": {"agree": 3, "disagree": 0}, "on_each_pair's_order": {"agree": 3, "disagree": 0}, "mean_difference": -0.747, "mean_absolute_difference_as_percent_of_the_mean_size": 9.0, "mean_absolute_difference_in_changes_between_members_as_percent_of_their_mean_size": 7.8}, "DD-r²SCAN against HSE06": {"on_each_member's_sign": {"disagree": 0}, "on_each_pair's_order": {"disagree": 0}, "mean_difference": 1.27, "mean_absolute_difference_as_percent_of_the_mean_size": 14.4, "mean_absolute_difference_in_changes_between_members_as_percent_of_their_mean_size": 1.7}, "HISS against HSE06": {"on_each_member's_sign": {"disagree": 0}, "on_each_pair's_order": {"disagree": 0}, "mean_difference": 0.82, "mean_absolute_difference_as_percent_of_the_mean_size": 9.3, "mean_absolute_difference_in_changes_between_members_as_percent_of_their_mean_size": 5.1}}}, {"quantity": "the mean of the two charges' relaxation energies, in eV", "methods_and_checks": ["DFT, in supercells of 120 to 224 sites, with the screened hybrid HSE06, r²SCAN with 1/ε∞ of exact exchange (DD-r²SCAN), the middle-range hybrid HISS and plain r²SCAN. Each has its own band edges and its own curves, along the line between the two charges' minima. A small v is a vacancy. These missed their lab check: 20 in HSE06, mostly in GaN, were too large by 0.17 eV on average (53% of their mean), as an offset and not a factor, though changes within a host were good to 28%."], "members": [{"member": "(+1/0)", "note": "0 is never the stable charge. Its own record has further notes. HSE06's, DD-r²SCAN's, HISS's and r²SCAN's rest on an extended curve.", "DD-r²SCAN": 2.73}, {"member": "(0/-1)", "note": "0 is never the stable charge.", "HSE06": 2.37, "r²SCAN": 2.33}, {"member": "(-1/-2)", "note": "-2 is never the stable charge. HSE06's and r²SCAN's rest on an extended curve.", "HSE06": 1.8, "DD-r²SCAN": 1.89, "HISS": 1.89, "r²SCAN": 1.73}]}, {"quantity": "the classical barrier to capturing an electron, in eV, where the level is in the gap and the curves give one under 2.5", "methods_and_checks": ["DFT, in supercells of 120 to 224 sites, with the screened hybrid HSE06, r²SCAN with 1/ε∞ of exact exchange (DD-r²SCAN), the middle-range hybrid HISS and plain r²SCAN. Each has its own band edges and its own curves, along the line between the two charges' minima. A small v is a vacancy. These missed their lab check: half of 16 in HSE06 were 0.12 to 2.3 eV where the measured activation energy is under 0.09, so a high one doesn't show that the real capture is slow."], "members": [{"member": "(+1/0)", "note": "0 is never the stable charge. Its own record has further notes. HSE06's is 0.0 to 0.1, by where the extension begins. DD-r²SCAN's, HISS's and r²SCAN's rest on an extended curve.", "DD-r²SCAN": 0.01, "HISS": 0.06}, {"member": "(0/-1)", "note": "0 is never the stable charge.", "HSE06": 0.0, "r²SCAN": 0.03}, {"member": "(-1/-2)", "note": "-2 is never the stable charge."}]}]}